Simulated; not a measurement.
{"formula": "Ba7Zr(BO3)6", "space_group": "R-3", "property": "refractive index and optical absorption", "method": {"name": "r²SCAN by independent particles, moved to HSE06's gap, without excitons, local fields, phonons or spin–orbit coupling", "program": "dft", "known_error": "In our tests on 54 crystals with direct gaps over 1.2 eV, it missed the refractive index measured below the gap by 3% on average, while Abbe numbers were about a quarter too high, and absorption near the edge was often only half the measured."}, "notes": ["The remaining notes are on the crystal's structure and ground state.", "The gap in r²SCAN is typically 20 to 30% too narrow, by our tests."], "values": {"refractive_index_at_long_wavelengths": 1.74, "electronic_permittivity": 3.04, "refractive_index_at_589_nm": 1.76, "refractive_index_at_589_nm_by_polarisation": {"across c": 1.76, "along c": 1.77}, "birefringence_at_long_wavelengths": 0.006, "birefringence_at_589_nm": 0.007, "abbe_number": 53, "onset_of_direct_absorption_at_1_per_μm_eV": 5.85, "onset_above_band_gap_eV": 0.11, "onset_of_direct_absorption_at_10_per_μm_eV": 6.01, "direct_absorption_at_589_nm_per_μm": 0, "efficiency_of_an_ideal_solar_cell_0.5_μm_thick_by_direct_absorption_percent": 0.0}, "structure": {"cell": {"a": 13.146, "c": 9.697}, "sites": [["Ba", "3a", 0, 0, 0], ["Ba", "18f", 0.0396, 0.4667, 0.309], ["Zr", "3b", 0, 0, 0.5], ["B", "18f", 0.0583, 0.1952, 0.248], ["O", "18f", -0.0032, 0.7459, 0.7961], ["O", "18f", 0.0382, 0.1495, 0.3839], ["O", "18f", 0.0443, 0.8656, 0.1677]], "relaxed_in": "r²SCAN", "starting_structure": "a guess, made by putting other elements into another crystal's structure, and relaxing or resizing it with learned potentials"}, "ground_state": {"method": "r²SCAN", "program": "dft", "energy_above_hull_meV_per_atom": 0, "magnetic_order": "none"}, "notes_on_the_results": {"notes": ["Every transition is moved up by 1.17 eV, which makes the least direct gap 5.80 eV, as in HSE06. The band gap in HSE06 is 5.74 eV, and without phonons nothing is absorbed between the two.", "The transition across r²SCAN's least direct gap, at Γ, is forbidden or nearly so: its Kane energy 2|p|²/m is under 0.01 eV. The first transition at that point whose mean Kane energy is 1 eV or more lies 1.29 eV higher.", "The polarisations' onsets lie close together: their spread, from where one reaches 1 per μm to where all do, is 0.01 eV.", "Up to 13 eV, the mean ε₂, smoothed, has peaks of 0.67 at 6.1 eV, 2.1 at 7.6 eV and 3.6 at 10.3 eV.", "The onsets share the error of HSE06's gap. In our tests on crystals other than halides to which it gave 4 to 6 eV, HSE06 missed 14 measured band gaps by 0.4 eV on average, nearly always too narrow, and 28 edges of absorption by as much, either way."]}, "run_times": {"this_property": ["HSE06 single point with band energies (32 atoms, 3×3×3 k-mesh, bands at 4 k-points): 60 s on 16 vCPUs (AMD EPYC).", "r²SCAN single point with independent-particle optics, 2 runs (32 atoms, 54 k-points): 15 s (1 k-point for the optics, 103 empty bands) and 12 min (141 empty bands) on 16 vCPUs (AMD EPYC).", "Together these used 3.6 vCPU-hours."]}}